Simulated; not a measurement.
{"material": "amorphous Hf₉₅Y₅ oxide", "family": "amorphous high-κ oxides", "design": {"base": "Hf", "second": "Y", "second_percent": 5, "third": null, "third_percent": 0, "fourth": null, "fourth_percent": 0, "nitrogen": 0}, "nominal_atomic_percent": {"Hf": 31.93, "O": 66.39, "Y": 1.68}, "method": "One cell of this glass, which learned potentials quenched from the melt and DFT then relaxed. One cell's values scatter about the glass's. Springs kept the hot anions from pairing. So fast a quench leaves more disorder than a real glass has, and the composition may really crystallise or unmix. VASP then calculated the cells in r²SCAN+rVV10 at one k-point, without spin. A cell counts as relaxed if no force is over 0.15 eV/Å. A learned potential proposes how the ions follow a strain or a field, and directions in which it slides are pinned. That can leave one cell's modulus a fifth too high. The moduli are Voigt's averages, an upper bound. Neighbours are counted within 1.32 times the cation's usual distance to its three nearest anions, and their means are over the cations. The mean bond length averages each kind of bond's median. The formation energy is from the elements' crystals and molecules, whose runs had their own cutoff and k-meshes, with no correction. The electrons' responses are plain r²SCAN's. The spectrum is of independent electrons on a finer mesh, with the empty bands raised by HSE06's shift. Tauc's line is fitted where α is 30,000 to 200,000 per cm, and no gap is given where it ends well below the cells' lowest transitions. The index is at 633 nm, from ε∞ in a finite field, with that spectrum's dispersion.", "check_against_measurements": {"summary": "Against measurements on dense films and bulk glasses of oxides and oxynitrides, this method's mean error, and its root-mean-square error in a change, were: density 1% low and 5% (45 cases); Young's modulus 18% low and 21% (29 cases); index 1% high and 3% (34 cases); dielectric constant κ 3% low and 37% (76 cases); Tauc gap 13% low and 23% (31 cases, and 1 with no value). Over amorphous materials of all sorts, they were 1% high and 2% for 50 bond lengths, and 1% high and 13% for 53 coordination numbers. No formation energy or thermal conductivity was compared.", "properties": {"density": {"bar": "met", "least_change_taken_as_resolved": "12%"}, "Young's modulus": {"bar": "missed, with an error in a change of 21% (23% among films), against a bar of 11% and 64% for predicting no change", "least_change_taken_as_resolved": "26%"}, "refractive index": {"bar": "missed, with an error in a change of 4.1% among films, against a bar of 3.5% and 19% for predicting no change", "least_change_taken_as_resolved": "7%"}, "dielectric constant κ": {"bar": "missed, with an error in a change of 37% (45% among films), against a bar of 15% and 90% for predicting no change", "least_change_taken_as_resolved": "57%"}, "Tauc gap": {"bar": "missed, with an error in a change of 23%, against a bar of 9% and 39% for predicting no change", "least_change_taken_as_resolved": "26%"}, "mean bond length": {"bar": "missed, with an error in a change of 2.7% among films, against a bar of 2% and 22% for predicting no change", "least_change_taken_as_resolved": "4%"}, "mean coordination number": {"bar": "missed, with an error in a change of 13% (15% among films), against a bar of 10% and 69% for predicting no change", "least_change_taken_as_resolved": "17%"}}}, "atoms_in_the_cell": {"Hf": 32, "O": 67, "Y": 2}, "density_g_per_cm3": 9.298, "youngs_modulus_gpa": 161.858, "mean_coordination": 6.412, "mean_bond_length_angstrom": 2.118, "formation_energy_ev_per_atom": -3.762, "static_dielectric_constant": 18.339, "refractive_index": 2.089, "tauc_gap_ev": 5.517, "bulk_modulus_gpa": 125.76, "shear_modulus_gpa": 62.956, "electronic_dielectric_constant": 4.24, "hse06_gap_between_levels_at_gamma_ev": 5.209, "failures": [], "structure_from_the_learned_potential": {"cubic_cell_side_angstrom": 10.785, "positions_angstrom": {"Hf": [[2.255, 0.506, 1.086], [7.14, 2.518, 5.436], [3.052, 7.96, 7.308], [6.037, 5.359, 3.358], [10.682, 7.458, 8.218], [4.776, 2.619, 1.348], [4.62, 0.026, 6.688], [6.221, 8.221, 1.82], [2.897, 5.267, 1.908], [2.536, 3.437, 9.608], [1.43, 0.187, 8.251], [10.006, 8.245, 4.694], [10.31, 5.03, 10.519], [8.592, 0.021, 2.76], [3.304, 2.801, 4.172], [8.384, 3.515, 1.817], [6.53, 8.198, 5.792], [2.447, 8.42, 2.741], [9.179, 10.464, 6.88], [1.867, 5.604, 5.254], [1.654, 0.106, 4.925], [2.338, 8.05, 10.353], [7.805, 5.629, 7.462], [7.385, 8.645, 9.502], [4.719, 4.812, 6.79], [4.903, 10.737, 3.387], [4.931, 0.115, 10.183], [7.042, 2.036, 8.646], [9.855, 1.118, 10.689], [9.876, 8.163, 0.904], [9.553, 5.012, 4.705], [0.742, 2.957, 2.348]], "O": [[0.651, 4.015, 9.112], [3.847, 4.352, 8.489], [7.701, 9.02, 7.274], [5.637, 6.309, 1.569], [4.282, 4.333, 3.038], [0.345, 0.645, 6.419], [0.292, 4.342, 5.896], [3.335, 1.797, 10.569], [1.044, 0.662, 10.252], [3.19, 9.817, 0.045], [0.102, 6.449, 4.312], [1.493, 4.343, 0.771], [5.112, 1.983, 3.419], [7.827, 7.856, 0.65], [9.223, 10.21, 0.759], [9.409, 8.433, 9.529], [5.835, 4.101, 5.151], [8.268, 4.701, 0.128], [4.748, 0.541, 1.397], [2.587, 9.929, 6.524], [1.873, 2.118, 8.076], [2.722, 10.52, 3.048], [1.812, 4.351, 3.472], [4.445, 8.813, 2.707], [4.928, 8.758, 6.947], [8.293, 1.574, 1.367], [9.914, 3.562, 3.31], [6.596, 4.135, 8.175], [2.797, 2.337, 2.116], [4.028, 4.325, 0.364], [2.99, 7.094, 1.176], [3.632, 7.327, 9.051], [6.946, 6.76, 9.039], [5.85, 2.167, 10.276], [6.144, 6.363, 6.558], [1.077, 8.88, 1.245], [5.848, 10.109, 5.107], [9.553, 5.76, 8.465], [10.113, 0.247, 8.626], [8.319, 1.54, 6.848], [8.439, 4.036, 6.172], [6.379, 3.827, 1.688], [0.73, 6.798, 9.98], [3.799, 0.11, 8.513], [7.93, 4.913, 3.406], [2.701, 6.672, 3.654], [6.717, 10.783, 9.025], [3.625, 0.907, 5.13], [3.134, 3.969, 5.78], [1.332, 6.82, 6.876], [8.861, 2.369, 9.306], [1.061, 9.035, 4.256], [5.773, 1.744, 6.845], [1.495, 8.88, 8.622], [10.165, 6.244, 1.32], [6.792, 10.059, 2.642], [5.755, 9.075, 10.737], [10.325, 8.774, 6.675], [9.042, 10.154, 4.83], [1.41, 1.958, 4.229], [9.336, 8.695, 2.827], [10.179, 3.137, 0.727], [8.627, 6.792, 5.695], [3.648, 6.397, 6.142], [6.403, 7.343, 3.885], [0.351, 1.01, 1.869], [7.926, 1.7, 3.887]], "Y": [[10.544, 2.876, 7.439], [6.133, 5.143, 10.46]]}}, "structure_relaxed_by_dft": {"cubic_cell_side_angstrom": 10.753, "positions_angstrom": {"Hf": [[2.223, 0.477, 1.106], [7.09, 2.502, 5.374], [3.051, 7.937, 7.288], [6.016, 5.336, 3.34], [10.648, 7.44, 8.185], [4.769, 2.612, 1.361], [4.608, 0.03, 6.687], [6.232, 8.195, 1.829], [2.889, 5.248, 1.911], [2.536, 3.424, 9.606], [1.433, 0.197, 8.232], [9.981, 8.217, 4.666], [10.275, 5.005, 10.489], [8.614, 0.028, 2.72], [3.295, 2.78, 4.177], [8.363, 3.487, 1.828], [6.521, 8.176, 5.776], [2.45, 8.387, 2.731], [9.156, 10.444, 6.849], [1.868, 5.581, 5.248], [1.645, 0.094, 4.908], [2.324, 8.037, 10.32], [7.784, 5.609, 7.43], [7.351, 8.627, 9.467], [4.719, 4.793, 6.782], [4.91, 10.697, 3.379], [4.905, 0.136, 10.16], [6.994, 2.048, 8.593], [9.802, 1.118, 10.628], [9.851, 8.124, 0.867], [9.526, 4.997, 4.687], [0.741, 2.932, 2.35]], "O": [[0.663, 4.02, 9.081], [3.838, 4.344, 8.48], [7.687, 8.992, 7.258], [5.574, 6.298, 1.565], [4.271, 4.284, 3.015], [0.349, 0.655, 6.418], [0.295, 4.333, 5.879], [3.335, 1.767, 10.547], [1.036, 0.701, 10.23], [3.193, 9.785, 0.073], [0.115, 6.43, 4.296], [1.491, 4.312, 0.768], [5.136, 1.974, 3.455], [7.807, 7.796, 0.636], [9.165, 10.16, 0.709], [9.372, 8.413, 9.481], [5.82, 4.109, 5.12], [8.239, 4.676, 0.127], [4.754, 0.543, 1.412], [2.582, 9.886, 6.497], [1.884, 2.121, 8.059], [2.722, 10.481, 3.052], [1.816, 4.323, 3.468], [4.442, 8.779, 2.708], [4.921, 8.725, 6.936], [8.247, 1.557, 1.321], [9.894, 3.559, 3.301], [6.56, 4.126, 8.14], [2.789, 2.296, 2.123], [4.012, 4.299, 0.368], [2.947, 7.07, 1.172], [3.622, 7.294, 9.033], [6.931, 6.741, 9.002], [5.834, 2.172, 10.253], [6.125, 6.349, 6.538], [1.073, 8.897, 1.235], [5.853, 10.096, 5.12], [9.528, 5.735, 8.437], [10.071, 0.244, 8.607], [8.242, 1.521, 6.805], [8.396, 4.015, 6.133], [6.366, 3.827, 1.705], [0.69, 6.81, 9.985], [3.746, 0.088, 8.5], [7.919, 4.931, 3.38], [2.712, 6.64, 3.648], [6.633, 0.008, 8.935], [3.606, 0.898, 5.125], [3.136, 3.955, 5.771], [1.328, 6.791, 6.866], [8.821, 2.381, 9.245], [1.068, 8.992, 4.238], [5.706, 1.786, 6.813], [1.486, 8.858, 8.597], [10.131, 6.206, 1.338], [6.792, 10.036, 2.643], [5.755, 9.071, 10.724], [10.301, 8.753, 6.642], [9.053, 10.149, 4.799], [1.394, 1.946, 4.221], [9.317, 8.668, 2.795], [10.15, 3.109, 0.721], [8.608, 6.779, 5.688], [3.642, 6.376, 6.131], [6.404, 7.323, 3.867], [0.296, 0.97, 1.905], [7.949, 1.732, 3.829]], "Y": [[10.521, 2.882, 7.418], [6.116, 5.136, 10.435]]}}, "run_times": ["melt and quench on the learned potential PET-MAD-S 1.6 (with VASP's single points, to correct its pressure), 5 runs (101 atoms): 8,477 to 12,310 s each on 4 vCPUs (AMD EPYC).", "r²SCAN+rVV10 relaxation in VASP, 6 runs (99 to 101 atoms): 269 to 2,681 s each on 16 vCPUs (AMD EPYC, Intel Xeon).", "r²SCAN response to a field in VASP, 4 runs (101 atoms): 1,623 to 1,997 s each on 16 vCPUs (AMD EPYC).", "r²SCAN+rVV10 force constants in VASP, 4 runs (101 atoms): 537 to 1,081 s each on 16 vCPUs (AMD EPYC, Intel Xeon).", "r²SCAN+rVV10 elastic constants in VASP, 6 runs (99 to 101 atoms): 896 to 1,448 s each on 16 vCPUs (AMD EPYC, Intel Xeon).", "HSE06 levels in VASP, 4 runs (101 atoms): 305 to 379 s each on 16 vCPUs (AMD EPYC).", "r²SCAN optical spectrum in VASP, 4 runs (101 atoms): 594 to 1,017 s each on 16 vCPUs (AMD EPYC).", "melt and quench on the learned potential PET-MAD-S 1.6 (99 atoms): 3,084 s on 4 vCPUs (Intel Xeon)."]}